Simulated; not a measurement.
{"formula": "Zr3Fe4Ge4", "space_group": "Immm", "property": "magnetic ground state among collinear orders", "method": {"name": "r²SCAN", "program": "dft", "known_error": "On metals of V to Ni other than oxides and halides in our tests, it told rightly whether a magnet has a net moment or is an antiferromagnet in 82 of 96, made strong magnets' net moments 14% too large on average, and gave moments to 13 of 22 that have no magnetic order. Its competing phases and elements may have used any of our builds. Put on one zero, their energies agreed within 0.13 meV per atom in nine of ten, but about one magnetic run in fifty ended in another state."}, "notes": ["The moments are spins alone, and a site's is that within a sphere whose radius is about 0.4 of its atom's shortest bond.", "A label such as Zr2 counts that element's sites, in the structure's order.", "r²SCAN puts the magnetic metals Cr, Fe and Co too low in energy beside many of their compounds, so one that has been made can seem unstable, most of all where that element is among its competing phases.", "Plain r²SCAN's moments in the antiferromagnetic metals that we tested were about right where the measured ones are large, but 1 to 2 μB too high where those are about 2 μB or less. Plain r²SCAN also gives moments, small or large, to many metals that have no magnetic order."], "caution": "Some of these results are doubtful; see the notes after them.", "structure": {"cell": {"a": 3.975, "b": 6.632, "c": 13.093}, "sites": [["Zr", "2a", 0, 0, 0], ["Zr", "4j", 0.5, 0, 0.3731], ["Fe", "8l", 0, 0.3154, 0.3253], ["Ge", "4h", 0, 0.1986, 0.5], ["Ge", "4i", 0, 0, 0.2208]], "relaxed_in": "r²SCAN", "starting_structure": "a calculated one, made by putting other elements into a structure from the Materials Project or the Crystallography Open Database and relaxing it with the learned potential PET-OMat"}, "values": {"magnetic_order": "antiferromagnetic", "kind_of_order_is_decided_in_this_method": true, "net_moment_μB_per_formula_unit": 0.0, "site_moments_μB": {"Zr2": [0.1, -0.1], "Fe": [2.43, -2.43]}, "list_of_orders": [{"order": "the ground state's order (spins opposed in none of the Fe–Fe pairs at 2.50 Å, half at 2.89 Å, all at 4.18 Å and none at 4.60 Å)", "energy_meV_per_magnetic_atom": -0.7}, {"order": "parallel spins", "energy_meV_per_magnetic_atom": 0}, {"order": "spins opposed in none of the Fe–Fe pairs at 2.50 Å, half at 2.89 Å, all at 4.18 Å and all at 4.60 Å", "energy_meV_per_magnetic_atom": 6.1}, {"order": "spins opposed in none of the Fe–Fe pairs at 2.50 Å, none at 2.89 Å, none at 4.18 Å and all at 4.60 Å", "energy_meV_per_magnetic_atom": 22}, {"order": "spins opposed in all of the Fe–Fe pairs at 2.50 Å, half at 2.89 Å, all at 4.18 Å and none at 4.60 Å", "energy_meV_per_magnetic_atom": 129}]}, "ground_state": {"method": "r²SCAN", "program": "dft", "energy_above_hull_meV_per_atom": 36}, "notes_on_the_results": {"notes": ["By their coarse meshes of k-points, the list's energies can be several meV off.", "Spins are parallel out to 2.45 Å, and opposed in half of the Fe–Fe pairs at 2.93 Å and in all at 3.98 Å. The spins form (110) layers 1.3 to 2.2 Å apart, two up and two down.", "This is the lowest state found from 18 collinear starts. The list's distances and energies, per Fe, are from rougher runs with fewer k-points, on the structure relaxed from parallel spins. With the two compared states relaxed and with the full k-points, this state lies 7.6 meV per Fe below parallel spins. The list leaves out further states, from +25 up.", "In its magnetic order, a distortion shifts atoms by up to 0.03 Å, which is averaged out in the structure that is given."]}}